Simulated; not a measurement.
{"formula": "La2Ni2Zn", "space_group": "C2/c", "property": "optical response and colour of a metal", "method": {"name": "r²SCAN", "program": "dft", "known_error": "In our tests on 21 metals, its reflectance near 633 nm missed the measured one by 4 percentage points in the median, but by 19 to 28 in copper, TiN and AuAl₂, and in an earlier test by 38 in VN."}, "notes": ["The spectrum is that of independent particles, without local fields or spin–orbit coupling. The free electrons' damping isn't calculated, but taken as 0.1 eV. The transitions between bands are smeared by 0.1 eV, and their lifetimes, which would smooth peaks and dips, are left out.", "A reflectance is a flat surface's at normal incidence, and the colour is that of its mirror reflection in daylight. They and ε are means over polarisations. The film is free-standing and has that mean ε, and the sunlight is AM1.5G. The sphere is far smaller than the wavelength, and a value for a range is a mean over photon energy.", "r²SCAN misplaces the f levels of La, so the transitions from or to them are unreliable.", "The lowest plasmon is taken as the first energy at which ε₁ rises through zero with an ε₂ under 2, or under 5 if that zero is sharp. The strongest peak of energy loss can lie far higher. Over 8 eV ε₁ often grazes zero, so the plasmon can be many eV wide, and another zero could have counted. Its energy hasn't been tested against measurement."], "values": {"unscreened_plasma_energy_of_free_electrons_eV": 2.75, "least_unscreened_plasma_energy_over_polarisations_eV": 2.41, "polarisation_of_plasmon_and_onset": "in the direction in which the crystal conducts best", "lowest_plasmon_eV": 12.06, "interband_onset_eV": null, "reflectance_percent": {"450 nm": 58, "550 nm": 57, "633 nm": 58, "650 nm": 58}, "permittivity_at_633_nm": {"ε1": -2.9, "ε2": 22}, "interband_ε2": {"0.5 eV": 85, "0.75 eV": 55, "1 eV": 42, "1.25 eV": 37, "1.5 eV": 31, "2 eV": 22, "3 eV": 14, "5 eV": 5.1}, "plasmonic_quality_−ε1/ε2_at_633_nm": 0.13, "colour_CIELAB": {"L*": 80, "a*": 1, "b*": -1, "C*": 1}, "sunlight_absorbed_by_an_opaque_piece_percent": 38, "daylight_through_a_10_nm_film_percent": 21, "width_of_hyperbolic_range_eV": 0.0, "absorption_of_a_small_sphere_in_water_um2_per_um3": {"400 to 700 nm": 14, "700 to 1350 nm": 4.5}, "mean_interband_ε2_from_800_to_2500_nm": 47}, "structure": {"cell": {"a": 9.543, "b": 5.566, "c": 7.952, "beta": 105.48}, "sites": [["La", "8f", 0.1467, 0.1597, 0.1473], ["Ni", "8f", 0.1348, 0.3605, 0.5076], ["Zn", "4e", 0, 0.6433, 0.25]], "relaxed_in": "r²SCAN", "starting_structure": "a calculated one from the Alexandria database"}, "ground_state": {"method": "r²SCAN", "program": "dft", "energy_above_hull_meV_per_atom": 0, "magnetic_order": "none"}, "notes_on_the_results": {"notes": ["The free electrons' plasma energy is 2.75 eV (3.0 at 5° from c, 2.8 nearly perpendicular to the bc plane and 2.4 along b). The plasmon is given for light polarised in the direction in which the crystal conducts best. With the transitions between bands, the lowest plasmon lies at 12.06 eV, where that polarisation's ε₁ rises through zero and ε₂, with the free electrons' part, is 0.73.", "For light polarised in the direction in which the crystal conducts best, the ε₂ of the transitions between bands is already over 1 at 0.3 eV, the lowest energy that is looked at, so no onset is given. A clear window, in which it stays under 1 just above the plasmon, is looked for only where the plasmon lies under 5 eV.", "The absorption of a small sphere of it in water has no strong, clear peak between 0.5 and 5 eV, but rises to 106 μm² per μm³ by 5 eV. The sphere's plasmon needs ε₁ near −3.5 and a small ε₂.", "From 0.73 eV to 1.39 eV, ε₁ is negative for one polarisation and positive for another. But to count as hyperbolic it has to be larger in size than ε₂ in both, and no such range is 0.05 eV wide. Within that stretch it comes nearest at 1.24 eV, where ε is −8.4 + 33i at 12° from c and 3.6 + 35i along b."]}, "run_times": {"this_property": ["r²SCAN single point with independent-particle optics (10 atoms, 300 k-points, 150-point k-mesh for the optics, 199 bands, k·p interpolation between the k-points): 1.7 min on 16 vCPUs (AMD EPYC)."]}}